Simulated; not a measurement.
{"formula": "KHgSbSe3", "space_group": "P2_1/m", "property": "Mössbauer parameters", "of": {"nucleus": "121Sb"}, "method": {"name": "r²SCAN+rVV10", "program": "dft", "known_error": "In our tests its isomer shifts missed 16 measured ones by 0.5 mm/s on average, and its quadrupole couplings missed 83 measured ones of various elements, three of them Sb's, by 10% in the median."}, "notes": ["The parameters are for atoms at rest. Velocities are for the γ ray of 37.13 keV. The coupling is eQVzz, for the ground level's tabulated quadrupole moment Q of −543 mb (Stone, IAEA, INDC(NDS)-0833, 2021).", "The isomer shift is against InSb, from the density at the nucleus by a straight line that is fitted to the measured shifts of 16 sites. In our tests that line put InSb itself at +0.47 mm/s, and not at zero. How well it ranks similar crystals hasn't been tested.", "Spin–orbit coupling is left out, which can move the gradients at and beside Hg and Sb. In our tests it moved some heavy elements' by next to nothing, and Bi's in Bi₂Se₃ by over half.", "The remaining notes are on the crystal's structure and ground state.", "The gap in r²SCAN+rVV10 is typically 20 to 30% too narrow, by our tests."], "values": {"sites": {"Sb": {"isomer_shift_mm_per_s": -7.1, "quadrupole_coupling_mm_per_s": 6.78, "Vzz_1e21_V_per_m2": -15.5, "asymmetry": 0.01, "Vzz_axis": "towards a neighbouring Se"}}}, "structure": {"cell": {"a": 8.764, "b": 4.232, "c": 9.94, "beta": 102.73}, "sites": [["K", "2e", 0.1907, 0.25, 0.2441], ["Hg", "2e", 0.1032, 0.25, 0.6166], ["Sb", "2e", 0.6662, 0.25, 0.1232], ["Se", "2e", 0.1167, 0.25, 0.8874], ["Se", "2e", 0.565, 0.25, 0.8575], ["Se", "2e", 0.7761, 0.25, 0.4859]], "relaxed_in": "r²SCAN+rVV10", "starting_structure": "a calculated one from the Alexandria database"}, "ground_state": {"method": "r²SCAN+rVV10", "program": "dft", "energy_above_hull_meV_per_atom": 38, "magnetic_order": "none"}, "notes_on_the_results": {"notes": ["By Löwdin's projections, Sb's valence shell holds 1.92 s and 2.45 p electrons, of which the p orbital along the axis of Vzz holds 0.87 electrons, and the two across it 0.79 each on average. These counts move charge from anions to cations, so they compare only between sites with like neighbours, and to about 0.03 electron. In our tests an imbalance of under 0.2 electron followed the gradient poorly. In a few test crystals an s electron was worth about −19 mm/s of shift, and a p electron +1."]}, "run_times": {"this_property": ["r²SCAN+rVV10 single point with electric field gradients (12 atoms, 100 k-points): 12 s on 16 vCPUs (Intel Xeon).", "r²SCAN+rVV10 single point (12 atoms, 100 k-points): 26 s on 16 vCPUs (Intel Xeon).", "Together these used 10 vCPU-minutes."]}}